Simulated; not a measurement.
{"material": "amorphous Ni₅₂W₃₆N₁₂", "nominal_atomic_percent": {"N": 12.0, "Ni": 52.0, "W": 36.0}, "how_its_cells_were_made": "The learned potential PET-MAD-S 1.6 cooled 6 melts of about 100 atoms (starting temperature 3500 to 4000 K) at 78 to 87 K/ps, with its pressure corrected to DFT's, to 45% of their starting temperature, and then to 300 K in a few ps. VASP, in r²SCAN at one k-point, without spin, then relaxed each glass's atoms and volume at 0 K. Springs keep nitrogen atoms from pairing while a cell is hot, so a real melt might lose that nitrogen as gas. So fast a quench leaves more disorder than a real glass has, and the composition may really crystallise or unmix.", "cell": "Number 4 of 5. One cell's values scatter about the glass's.", "atoms_in_the_cell": {"N": 12, "Ni": 52, "W": 36}, "structure": {"method": "A learned potential's quench, relaxed in r²SCAN by VASP.", "cubic_cell_side_angstrom": 10.701, "positions_angstrom": {"N": [[6.78, 1.26, 6.25], [6.59, 8.31, 6.62], [6.14, 3.23, 4.49], [7.6, 8.85, 2.78], [8.27, 1.8, 3.22], [6.37, 6.94, 4.22], [0.24, 10.04, 2.12], [3.43, 6.34, 1.89], [6.32, 0.07, 3.89], [5.13, 8.22, 2.27], [4.8, 9.01, 4.8], [7.25, 10.37, 0.22]], "Ni": [[1.81, 3.78, 6.09], [7.85, 5.21, 6.62], [1.77, 5.51, 8.02], [9.77, 6.23, 5.39], [5.23, 1.06, 5.07], [9.99, 5.57, 7.82], [3.65, 4.99, 4.4], [2.67, 7.0, 3.46], [3.92, 5.33, 6.72], [2.06, 1.52, 9.73], [8.73, 1.21, 0.21], [9.66, 0.74, 5.96], [1.44, 9.62, 7.38], [4.55, 8.16, 9.61], [5.89, 6.36, 10.34], [8.3, 3.61, 10.57], [3.34, 0.18, 0.97], [8.94, 9.51, 10.65], [1.11, 3.88, 1.7], [10.06, 5.65, 2.14], [1.11, 10.7, 5.15], [8.95, 7.28, 0.69], [5.45, 9.5, 7.78], [3.45, 0.38, 8.0], [0.32, 4.55, 4.05], [7.6, 0.01, 8.96], [1.75, 8.41, 5.22], [1.61, 6.25, 1.37], [4.68, 3.21, 5.98], [2.89, 1.67, 5.81], [6.67, 2.14, 9.91], [4.17, 7.31, 5.36], [7.69, 10.32, 6.58], [2.0, 7.03, 9.81], [8.61, 4.64, 4.03], [7.29, 8.21, 9.31], [4.31, 2.09, 9.9], [9.39, 9.04, 2.48], [0.48, 2.19, 4.81], [0.55, 3.52, 8.25], [5.35, 1.6, 1.35], [3.92, 5.59, 9.15], [3.07, 2.4, 1.41], [0.12, 0.04, 9.71], [8.26, 3.5, 8.18], [0.39, 7.57, 6.97], [0.27, 7.33, 3.55], [9.41, 1.54, 8.32], [9.72, 9.81, 7.75], [2.89, 0.84, 3.53], [4.57, 2.73, 3.43], [3.55, 4.56, 1.99]], "W": [[7.98, 5.82, 9.2], [5.37, 10.44, 10.22], [10.54, 5.4, 10.33], [6.64, 8.4, 0.98], [7.6, 5.32, 1.39], [5.72, 6.86, 7.71], [3.41, 8.18, 1.12], [8.45, 7.67, 6.95], [10.57, 2.69, 10.34], [0.99, 1.28, 7.41], [9.57, 3.11, 2.11], [0.57, 8.45, 0.76], [8.26, 7.01, 3.46], [0.96, 1.05, 1.28], [5.83, 4.1, 8.27], [6.88, 3.2, 2.56], [3.06, 7.7, 7.62], [7.94, 2.37, 5.13], [9.88, 3.72, 6.16], [6.06, 5.13, 5.11], [6.78, 9.02, 4.71], [3.49, 9.99, 5.76], [3.21, 3.15, 7.99], [2.26, 3.17, 3.65], [2.35, 4.15, 10.32], [9.92, 0.65, 3.37], [4.75, 10.06, 2.86], [7.42, 0.16, 2.2], [2.29, 9.6, 9.74], [5.38, 6.25, 2.57], [1.89, 9.39, 3.02], [10.12, 7.85, 9.21], [1.66, 6.07, 5.53], [5.31, 4.05, 0.29], [5.67, 1.38, 7.78], [9.92, 9.0, 5.21]]}}, "density": {"method": "The volume that VASP's r²SCAN gave after the learned potential's quench.", "known_error": "Against 31 measured amorphous metals it was 3% high on average, and its root-mean-square error in a change was 9%.", "g_per_cm3": 13.3}, "resistivity": {"method": "Calculated by the Kubo–Greenwood formula, in r²SCAN without spin, by our plane-wave PAW DFT code, at 500 eV on a shifted 3×3×3 mesh. The formula's delta function is broadened to a half-width of 0.1 eV at 1/e of its height. The conductivity is averaged over the axes. The structure is VASP's relaxed one, with no thermal motion, so the temperature enters only by the Fermi function. Spin–orbit coupling, localisation beyond the cell, and a real sample's impurities, voids and surfaces are left out.", "known_error": "It narrowly missed our bar on 93 measured amorphous metals with under 40% of Mn, Fe and Co. It was about 10% low on average, and the root-mean-square error of the logarithm was 26% (32% among films), against 53% for one constant. By a split made afterwards, the 71 that are based on transition metals give 21% against 28%, with 83% of clearly different pairs in the right order, where our bar is 85%. All ten that measure over 300 µΩ cm came out at 0.4 to 0.7 of that. Only one of the 93 held nitrogen, and none was a boride or phosphide of an early transition metal.", "at_300_k_microohm_cm": 159.0, "at_other_broadenings_microohm_cm": {"0.05 eV": 176.0, "0.2 eV": 161.0, "0.4 eV": 158.0}, "notes_on_the_results": {"cautions": ["Among the checked alloys that were calculated at 100 to 200 µΩ cm, one constant did as well as this method (22%), so a small difference from another such alloy may not be real."]}}, "density_of_states": {"method": "Our sums over the same levels, in r²SCAN without spin, by our plane-wave PAW DFT code, each broadened by exp(−x²/s²) with s = 0.15 eV, and counting both spins.", "known_error": "It wasn't checked against measurements. A measured Sommerfeld coefficient is larger than the bare one, by the electrons' coupling to vibrations and spins.", "at_the_fermi_level_per_ev_and_atom": 0.72}, "run_times": ["r²SCAN ground state and Kubo–Greenwood sums in our DFT code (100 atoms): 232 s on 16 vCPUs (AMD EPYC)."]}